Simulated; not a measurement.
{"formula": "AgTiMoO6", "space_group": "P1", "property": "dielectric response", "method": {"name": "r²SCAN finite displacements for the vibrations and the Born charges, by forces and Berry phases, and HSE06 perturbation theory for the electronic permittivity, at 0 K, in its magnetic order", "program": "dft", "known_error": "In our tests of this method on magnetic insulators in which HSE06 gave a value, most of them with a U, the electronic permittivity was typically 5% from the measured one (12 crystals, whose mean errors reached 10%), and the static one typically 7% (15, many measured at room temperature, whose mean errors reached 21%), but no tested crystal had a moment on a 4d or 5d metal."}, "notes": ["Perturbation theory here doesn't take r²SCAN with spin, so the electronic permittivity is HSE06's, on the same structure.", "The indices and the reflectance, at normal incidence, hold well below the gap and above the vibrations, and the polarisability is by Clausius and Mossotti's relation. A single permittivity is a mean over directions, and the single index and the reflectance follow from the mean electronic permittivity. The principal indices are listed lowest first, and the birefringence is their spread.", "Tensors have x along a and y in the plane of a and b, and a Born tensor is that of the atom at its site's listed position, with a row for each direction of the field. An element's sites are numbered in the structure's order.", "The listed frequencies are harmonic, at Γ and transverse, with each degenerate set given once. Stability away from Γ wasn't calculated.", "The static permittivity is for a cell that keeps its shape, so it leaves out any part from a piezoelectric strain.", "The remaining notes are on the crystal's structure and ground state.", "r²SCAN can choose the wrong magnetic order, or give one to a crystal that really has none."], "caution": "Some of these results are doubtful; see the notes after them.", "values": {"static_permittivity": 24.2, "electronic_permittivity": 6.48, "ionic_permittivity": 17.7, "refractive_index": 2.55, "principal_refractive_indices": [2.169, 2.64, 2.788], "birefringence": 0.619, "reflectance_below_the_gap": 0.19, "electronic_polarisability_Å3_per_formula_unit": 16.8, "static_permittivity_tensor": [[11.9, 3.6, 0.1], [3.6, 32.5, -6.4], [0.1, -6.4, 28.3]], "electronic_permittivity_tensor": [[5.73, 0.9, 0.73], [0.9, 7.04, -0.85], [0.73, -0.85, 6.68]], "born_charges_e": [{"site": "Ag", "mean": 2.54, "tensor": [[2.76, 0.44, 0.59], [0.49, 2.55, -0.32], [0.52, -0.77, 2.31]]}, {"site": "Ti", "mean": 5.25, "tensor": [[2.65, 0.49, -0.07], [-0.05, 6.37, -1.16], [0.17, -0.03, 6.73]]}, {"site": "Mo", "mean": 7.42, "tensor": [[5.52, 0.51, -0.11], [0.81, 8.42, -0.95], [0.13, 0.15, 8.33]]}, {"site": "O1", "mean": -2.04, "tensor": [[-1.34, 0.54, 0.06], [0.36, -3.26, 0.97], [0.17, 0.73, -1.53]]}, {"site": "O2", "mean": -2.58, "tensor": [[-1.9, 0.08, -1.19], [0.46, -2.62, -0.77], [-1.26, -1.1, -3.21]]}, {"site": "O3", "mean": -2.67, "tensor": [[-2.07, -1.31, 0.87], [-1.46, -2.24, 1.01], [0.58, 0.45, -3.71]]}, {"site": "O4", "mean": -2.73, "tensor": [[-1.91, -1.13, -0.01], [-1.49, -2.3, 0.34], [0.29, 0.08, -3.97]]}, {"site": "O5", "mean": -2.65, "tensor": [[-2.05, 0.81, -0.83], [0.89, -3.06, -0.62], [-1.07, -0.78, -2.84]]}, {"site": "O6", "mean": -2.54, "tensor": [[-1.66, -0.43, 0.68], [0, -3.85, 1.5], [0.47, 1.29, -2.1]]}], "infrared_active_frequencies_cm-1": [112, 149, 173, 182, 196, 233, 243, 268, 289, 306, 316, 327, 365, 406, 443, 479, 482, 517, 575, 615, 643, 692, 720, 822], "permittivity_that_each_adds": [0.56, 0.67, 1.2, 1.04, 0.47, 0.2, 4.67, 2.18, 0.55, 0.22, 0.64, 0.11, 1.0, 0.58, 0.09, 0.24, 0.34, 1.33, 1.03, 0.28, 0.11, 0.02, 0.08, 0.09], "other_optical_frequencies_cm-1": [], "highest_polar_longitudinal_frequency_cm-1": 857}, "structure": {"cell": {"a": 4.776, "b": 5.063, "c": 5.097, "alpha": 117.47, "beta": 93.74, "gamma": 93.27}, "sites": [["Ag", "1a", 0, 0, 0], ["Ti", "1a", 0.5609, 0.6694, 0.3376], ["Mo", "1a", 0.4619, 0.331, 0.6593], ["O", "1a", 0.2795, 0.5983, 0.6009], ["O", "1a", 0.283, 0.9848, 0.3486], ["O", "1a", 0.2957, 0.3365, 0.9819], ["O", "1a", 0.7276, 0.6511, 0.0103], ["O", "1a", 0.7292, 0.0171, 0.6588], ["O", "1a", 0.7302, 0.3943, 0.4165]], "relaxed_in": "r²SCAN", "starting_structure": "a calculated one from the Alexandria database"}, "ground_state": {"method": "r²SCAN", "program": "dft", "energy_above_hull_meV_per_atom": 82, "magnetic_order": "antiferromagnetic"}, "notes_on_the_results": {"notes": ["Of the 17.7 that the ions add to the mean permittivity, 4.67 comes from the vibration at 243 cm⁻¹ (kinetic energy 84% O) and 2.18 from that at 268 cm⁻¹ (66% O and 26% Mo). The lowest vibration that adds 0.1 or more is at 112 cm⁻¹ (67% Ag, 12% Mo and 11% O), and adds 0.56. The polar vibrations' mean frequency, weighted by what each adds and taken over inverse squares, is 238 cm⁻¹.", "The lowest optical vibration's kinetic energy is 67% Ag, 12% Mo and 11% O, and the highest one's 94% O.", "Where the gap without exact exchange is narrow or closed, as it is here, HSE06's electronic permittivity can be far off.", "Whether it has a gap depends on its magnetic state, since it is a metal in at least one other that was tried.", "For comparison, the crystal was relaxed again and calculated wholly in PBEsol, with a U of 5 eV on Ag and 4.38 eV on Mo. Its volume there is 0.1% larger. Its gap on the k-mesh is then 0.59 eV. That gives a mean electronic permittivity of 12.39 and a static one of 30.2, with the lowest vibration at 102 cm⁻¹. That relaxation, and any run in PBEsol with phonons or Berry phases, count in this record's times, but not in its values.", "The remaining notes are on the crystal's structure and ground state.", "Without a U, the gap in r²SCAN of a compound with moments on an open d shell can be several times too narrow."]}, "run_times": {"this_property": ["r²SCAN finite-difference Γ-point phonons with their ground state (18 atoms, 180 k-points, spin-polarised): 43 min on 16 vCPUs (Intel Xeon).", "r²SCAN single point with Berry-phase polarisation, 55 runs (18 atoms, 280 k-points, spin-polarised): 45 s to 1.8 min each on 16 vCPUs, summing to 71 min.", "HSE06 single point (18 atoms, 40 k-points, spin-polarised): 54 s on 16 vCPUs (Intel Xeon).", "HSE06 DFPT permittivity and Born charges with their ground state (18 atoms, 40 k-points, further k-points of its own for the field's response, spin-polarised): 18 min on 32 vCPUs (Intel Xeon).", "PBEsol+U single point, 4 runs (18 atoms, spin-polarised): from 11 s (24 k-points, light settings) to 28 s (48 k-points) on 4 vCPUs (Intel Xeon), summing to 74 s.", "PBEsol+U single point, 2 runs (18 atoms, spin-polarised): 30 s (180 k-points) and 35 s (192 k-points) on 16 vCPUs (Intel Xeon).", "PBEsol+U search for the lowest filling of the orbitals, 2 runs (18 atoms, 12 k-points, spin-polarised, light settings): 6 to 9 s each on 4 vCPUs (Intel Xeon).", "PBEsol+U relaxation (18 atoms, 90 k-points, spin-polarised, 7 steps): 34 s on 16 vCPUs (Intel Xeon).", "PBEsol+U single point with band energies, 2 runs (18 atoms, 180 k-points, spin-polarised): 59 s (bands at 89 k-points) and 2.1 min (bands at 288 k-points) on 16 vCPUs (Intel Xeon).", "PBEsol+U DFPT Γ-point phonons, permittivity and Born charges with their ground state (18 atoms, 180 k-points, further k-points of its own for the field's response, spin-polarised): 8.1 min on 16 vCPUs (Intel Xeon).", "Together these used 44 vCPU-hours."]}}